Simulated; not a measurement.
{"formula": "Ag2BeSiTe4", "space_group": "I-4", "property": "spin–orbit splittings at the band edges", "method": {"name": "r²SCAN with spin–orbit coupling", "program": "dft", "known_error": "In our tests on 11 semiconductors with no atom heavier than tellurium, r²SCAN's split-off energies were typically 5% under the measured ones (in Carrier and Wei, arXiv:cond-mat/0403409), while its gaps are usually too narrow, and its spin splittings have had only one test against measurement (Sakano et al., arXiv:1205.3005)."}, "notes": ["The bands, and so the gap, were made self-consistent with spin–orbit coupling, with no atom moved.", "Coordinates of k are in the reciprocal axes of the conventional cell.", "The remaining notes are on the crystal's structure and ground state.", "r²SCAN+rVV10 puts Cu's and Ag's filled d levels too high, so such a compound's gap is typically 0.6 to 1.1 eV too narrow, and can close.", "With spin–orbit coupling a gap in r²SCAN+rVV10 is usually too narrow, so it needn't be nearer the real one than the gap without."], "values": {"r²SCAN_gap_without_the_coupling_eV": 1.27, "r²SCAN_gap_with_the_coupling_eV": 1.11, "valence_top_at": "near k = (0.03, 0, 0)", "conduction_bottom_at": "near k = (0.49, 0.5, 0)", "valence_split_off_energy_eV": 0.68, "valence_spin_splitting_meV": 41, "valence_spin_splitting_coefficient_α_eV_Å": 0.63, "conduction_spin_splitting_meV": 4, "conduction_spin_splitting_coefficient_α_eV_Å": 0.25}, "structure": {"cell": {"a": 6.233, "c": 11.372}, "sites": [["Ag", "2a", 0, 0, 0], ["Ag", "2c", 0, 0.5, 0.25], ["Be", "2b", 0, 0, 0.5], ["Si", "2d", 0, 0.5, 0.75], ["Te", "8g", 0.2118, 0.2455, 0.6205]], "relaxed_in": "r²SCAN+rVV10", "starting_structure": "a calculated one from the Alexandria database"}, "ground_state": {"method": "r²SCAN+rVV10", "program": "dft", "energy_above_hull_meV_per_atom": 4, "magnetic_order": "none"}, "notes_on_the_results": {"notes": ["Without the coupling, the valence edge at Γ has three levels within 240 meV. With it, the second pair of levels there lies 174 meV lower than the first, and the third 793 meV lower. That fits one threefold level which the crystal field has split, with a split-off energy of 681 meV, though the levels' orbitals weren't examined.", "Without the coupling, the conduction edge isn't a threefold level that lies clear of the other bands, so it gets no split-off energy.", "Spins at the valence edge: the band's two branches lie 41 meV apart. The edge lies 0.031 Å⁻¹ from Γ, where time reversal makes them meet, and 8.4 meV higher than the band there. Near Γ they part by 2αk, with a linear coefficient α of 0.63 eV Å across [0 0 1] and next to nothing along it. The spins turn the opposite way to k as k goes round the point, in Dresselhaus's pattern. Their component along any one axis makes up at most 50% of their squared length, with each direction of k weighted by its splitting squared.", "Spins at the conduction edge: the band's two branches lie 4.1 meV apart. The edge lies 0.011 Å⁻¹ from the zone-boundary point k = (0.5, 0.5, 0), where time reversal makes them meet, and 1.1 meV lower than the band there. Near that point they part by 2αk, with a linear coefficient α of 0.25 eV Å roughly along [3 2 0], 0.13 roughly along [2 −3 0], and 0.08 at right angles to both. The spins mix Rashba's pattern with a radial one. Their component along any one axis makes up at most 73% of their squared length, with each direction of k weighted by its splitting squared. The points that are equivalent to it, or nearly, have other axes, and over them all the share is 47%."]}, "run_times": {"this_property": ["r²SCAN single point, 2 runs (8 atoms): 5 s (4×4×4 k-mesh) and 9 s (200 k-points) on 4 vCPUs (AMD EPYC).", "r²SCAN single point with band energies, 2 runs (8 atoms, 4×4×4 k-mesh): 11 s (bands at 23 k-points) and 37 s (bands at 63 k-points) on 4 vCPUs.", "r²SCAN+SOC single point with band energies (8 atoms, 4×4×4 k-mesh, with a search for the band edges): 2.1 min on 16 vCPUs (Intel Xeon).", "Together these used 38 vCPU-minutes."]}}